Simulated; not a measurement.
{"formula": "P2TeS6", "space_group": "R3", "property": "electric field gradients and quadrupole couplings", "method": {"name": "r²SCAN+rVV10", "program": "dft", "known_error": "In our tests on 74 crystals, 83 quadrupole couplings of various elements lay typically 10% from the measured ones, and within 25% four times in five, though small ones can be far off."}, "notes": ["The gradients are for atoms at rest. Vzz is the tensor's principal value of largest size. A coupling is the size of eQVzz/h, for the isotope's tabulated quadrupole moment Q (Stone, IAEA, INDC(NDS)-0833, 2021). A site's number counts its element's sites in the structure's order.", "Spin–orbit coupling is left out, which can move the gradients at and beside Te. In our tests it moved some heavy elements' by next to nothing, and Bi's in Bi₂Se₃ by over half.", "The remaining notes are on the crystal's structure and ground state.", "The gap in r²SCAN+rVV10 is typically 20 to 30% too narrow, by our tests.", "With spin–orbit coupling a gap in r²SCAN+rVV10 is usually too narrow, so it needn't be nearer the real one than the gap without."], "caution": "Some of these results are doubtful; see the notes after them.", "values": {"sites": {"P1": {"Vzz_1e21_V_per_m2": -0.31, "asymmetry": 0.0}, "P2": {"Vzz_1e21_V_per_m2": -0.69, "asymmetry": 0.0}, "Te": {"Vzz_1e21_V_per_m2": 3.22, "asymmetry": 0.0}, "S1": {"Vzz_1e21_V_per_m2": -17.1, "asymmetry": 0.81, "Vzz_axis": "at 89° to its shortest bond (to P)", "isotope": "33S", "quadrupole_coupling_size_MHz": 28.8, "highest_NQR_line_MHz": 15.9}, "S2": {"Vzz_1e21_V_per_m2": -16.7, "asymmetry": 0.84, "Vzz_axis": "at 89° to its shortest bond (to P)", "isotope": "33S", "quadrupole_coupling_size_MHz": 28.0, "highest_NQR_line_MHz": 15.6}}}, "structure": {"cell": {"a": 6.141, "c": 19.541}, "sites": [["P", "3a", 0, 0, 0], ["P", "3a", 0, 0, 0.1136], ["Te", "3a", 0, 0, 0.3896], ["S", "9b", 0, 0.6828, 0.1427], ["S", "9b", -0.0084, 0.3126, 0.9712]], "relaxed_in": "r²SCAN+rVV10", "starting_structure": "a guess, made by putting other elements into another crystal's structure, and relaxing or resizing it with learned potentials"}, "ground_state": {"method": "r²SCAN+rVV10", "program": "dft", "energy_above_hull_meV_per_atom": 0, "magnetic_order": "none"}, "notes_on_the_results": {"notes": ["By Löwdin's projections, S1's p orbital along the axis of Vzz holds 1.80 electrons, and the two across it 1.33 each on average; S2's p orbital along the axis of Vzz holds 1.79 electrons, and the two across it 1.33 each on average. These counts move charge from anions to cations, so they compare only between sites with like neighbours, and to about 0.03 electron. In our tests such counts followed large changes of a gradient, but not always those of about 10%.", "Where the asymmetry is near 1, Vzz's sign and axis say little."]}, "run_times": {"this_property": ["r²SCAN+rVV10 single point with electric field gradients (9 atoms, 200 k-points): 21 s on 4 vCPUs (AMD EPYC).", "r²SCAN+rVV10 single point (9 atoms, 200 k-points): 24 s on 4 vCPUs (AMD EPYC).", "Together these used 3.0 vCPU-minutes."]}}